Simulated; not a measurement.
{"formula": "Co2GaAl", "space_group": "Fm-3m", "property": "surface energy and work function", "of": {"face": "(1 1 1)", "terminations": ["half a plane of Co, with Al at 0.82 Å beneath it as cut", "half a plane of Co, with Ga at 0.82 Å beneath it as cut"]}, "method": {"name": "r²SCAN on a slab", "program": "dft", "known_error": "In our r²SCAN tests on four faces of Fe and Ni, work functions were 0.25 to 1.0 eV too low, and Fe's mean surface energy matched measurement; other magnets' are untested."}, "notes": ["The surface stress is rough: in our test on one face of a metal, it went from 0.8 to 1.9 N/m with the mesh and the thickness.", "The moments are sizes, for each element's outermost atoms, however deep those lie. Each is within a sphere whose radius is about 0.4 of its atom's shortest bond, so a change in that bond at the face changes the value by that alone.", "The cut leaves half of one plane on each side, and a face that ends in a whole plane can have very different values.", "The cut breaks 21.4 Co–Al (2.46 Å), 21.4 Co–Ga (2.46 Å), 14.3 Co–Co (2.81 Å) and 14.3 Ga–Al (2.81 Å) bonds per nm², for the two new faces together.", "The slab's two sides differ, so its energy and stress are their means, and any pair of numbers is in the order of the terminations.", "The slab is bare and stoichiometric. A learned potential (PET-OMat) chose its cut and starting positions, from which r²SCAN relaxed it, with its middle held. A reconstruction may have been missed, and no other thickness was tried.", "The remaining notes are on the crystal's structure and ground state.", "r²SCAN puts the magnetic metals Cr, Fe and Co too low in energy beside many of their compounds, so one that has been made can seem unstable, most of all where that element is among its competing phases.", "r²SCAN can give a metal moments that are too large, or that the real one lacks, and can choose the wrong order."], "caution": "Some of these results are doubtful; see the notes after them.", "structure": {"cell": {"a": 5.69}, "sites": [["Co", "8c", 0.25, 0.25, 0.25], ["Ga", "4a", 0, 0, 0], ["Al", "4b", 0.5, 0.5, 0.5]], "relaxed_in": "r²SCAN", "starting_structure": "a calculated one from the Alexandria database", "slab": {"atoms": 32, "thickness_A": 13.1, "surface_cell": {"a": 3.98, "b": 7.05, "gamma": 90.0}}}, "values": {"mean_surface_energy_J_per_m2": 2.23, "work_function_eV": [4.48, 4.52], "mean_tensile_surface_stress_averaged_over_directions_N_per_m": 2.9, "outer_atoms_move_out_from_slab_middle_A": [{"Co": -0.23}, {"Co": -0.22}], "moment_within_spheres_of_topmost_atoms_μB": [{"Co": 1.85}, {"Co": 1.86}], "their_moment_within_spheres_in_the_crystal_μB": [{"Co": 0.7}, {"Co": 0.7}]}, "ground_state": {"method": "r²SCAN", "program": "dft", "energy_above_hull_meV_per_atom": 2, "magnetic_order": "antiferromagnetic"}, "notes_on_the_results": {"notes": ["Those differ slightly, which adds to the error of any difference between the runs, and can by itself fail a check.", "The slab was started in the crystal's magnetic order, and no other was tried, but the spins of some Co atoms near a face turned over.", "Another cut of this face gives 2.46 J/m², as the mean of its two sides.", "Another cut of this face gives 2.45 J/m².", "The remaining notes are on the crystal's structure and ground state.", "In its magnetic order, a distortion strains the crystal by up to 2.2%, which is averaged out in the structure that is given."]}, "run_times": {"this_property": ["The learned potential PET-OMat, first guess at the structure, which DFT may not use (8 atoms): 15 s on 4 vCPUs (Intel Xeon).", "The learned potential PET-OMat, screening and relaxations of candidate slabs, 3 runs (at most 96 atoms): from 27 s (1 face) to 76 s (7 faces) on 16 vCPUs, summing to 2.5 min.", "r²SCAN relaxation in a fixed cell, 5 runs (spin-polarised, cell with vacuum): from 61 s (32 atoms, 49 k-points, 5 steps) to 7.5 min (64 atoms, 30 k-points, 6 steps) on 16 vCPUs, summing to 18 min.", "r²SCAN single point, 11 runs (spin-polarised): from 10 s (8 atoms, 2,352 k-points) to 5.2 min (64 atoms, 56 k-points, cell with vacuum) on 16 vCPUs, summing to 22 min.", "r²SCAN relaxation in a fixed cell (16 atoms, 100 k-points, spin-polarised, cell with vacuum, 5 steps): 13 min on 16 vCPUs (Intel Xeon).", "Together these used 15 vCPU-hours.", "These runs were for 6 cuts of its faces together."]}}